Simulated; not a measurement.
{"formula": "LiYF4", "space_group": "I4_1/a", "property": "sound speeds, the Debye temperature, and rough estimates of the thermal conductivity", "method": {"name": "Christoffel's equation for sound, starting from the crystal as relaxed in revPBE", "program": "dft", "run_in": "revPBE", "by_quantity": ["Debye temperature, longitudinal speed of sound, transverse speed of sound: revPBE, from the elastic constants"], "in_general": "The elastic constants, from strained cells in the ground state's own method, give the speeds and the Debye temperature. Cahill's model gives the conductivity of a glass, and Slack's formula a rough one for the crystal, with no scattering calculated and the anharmonicity guessed from Poisson's ratio. In our test on 51 measured crystals, with r²SCAN's elastic constants, Slack's was typically off by a factor of 2.6, either way. The ground state's own program gives the stresses. Our own scripts fit the elastic constants to them, and apply the published formulas."}, "values": {"longitudinal_sound_speed_of_a_polycrystal_in_km/s": 5.47, "shear_sound_speed_of_a_polycrystal_in_km/s": 2.89, "Debye_mean_of_the_sound_speeds_in_km/s": 3.21, "highest_sound_speed_in_any_direction_in_km/s": 6.01, "lowest_sound_speed_in_any_direction_in_km/s": 2.2, "acoustic_impedance_of_a_polycrystal_in_MRayl": 20.3, "Debye_temperature_from_the_elastic_constants_in_K": 409, "least_lattice_thermal_conductivity_at_300_K_by_Cahill's_model_in_W/(m_K)": 1.0, "lattice_thermal_conductivity_at_300_K_by_Slack's_formula_in_W/(m_K)": 2.7}, "structure": {"origin_choice": 2, "cell": {"a": 5.303, "c": 10.934}, "sites": [["Li", "4a", 0, 0.25, 0.125], ["Y", "4b", 0, 0.25, 0.625], ["F", "16f", 0.1678, 0.0345, 0.7947]], "relaxed_in": "revPBE", "starting_structure": "a measured one from the Crystallography Open Database"}, "notes_on_the_results": {"notes": ["Sound, from the elastic constants by the DFT code's revPBE: in a polycrystal 5.47 km/s lengthwise and 2.89 in shear, from a bulk modulus of 69.9 GPa, a shear modulus of 31.0 GPa and a density of 3.71 g/cm³. Its acoustic impedance is 20.3 MRayl.", "The three waves' speeds in km/s are 5.45, 3.01 and 2.45 along a; 6.01, 3.01 and 3.01 along c. Over all directions they range from 2.20 to 6.01.", "Debye temperature: 409 K, from a mean speed of 3.21 km/s, which is over the single crystal's directions and weights the slowest waves most.", "Cahill's model gives 1.00 W/(m K) at 300 K for the conductivity that its lattice would have as a glass, which is roughly the least that it could have.", "Slack's formula gives 2.7 W/(m K) at 300 K, for 12 atoms in the primitive cell and a Grüneisen parameter of 1.82, which is only guessed from Poisson's ratio, 0.31. No scattering of phonons was calculated."]}, "run_times": {"this_calculation": ["revPBE relaxation in a fixed cell for the elastic constants, 3 runs (12 atoms, 128 k-points): from 3 s (1 step) to 17 s (5 steps) on 4 vCPUs (AMD EPYC), summing to 37 s.", "revPBE relaxation in a fixed cell for the elastic constants, 2 runs (12 atoms, 128 k-points): 19 s (5 steps) and 20 s (6 steps) on 16 vCPUs (AMD EPYC).", "Together these used 13 vCPU-minutes."]}}